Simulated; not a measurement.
{"formula": "Cu3N", "space_group": "Pm-3m", "property": "the optical frequencies, with the atoms that move in each", "method": {"name": "lattice dynamics at Γ, starting from the crystal as relaxed in vdW-DF3-opt2", "program": "VASP 6.6.1", "run_in": "vdW-DF3-opt2", "as_run": ["VASP calculated the vibrations at Γ from displacements in vdW-DF3-opt2, for the relaxed crystal."], "in_general": "The harmonic frequencies at the zone centre of the primitive cell are calculated in the ground state's own method and magnetic order, for a metal or an insulator. They leave out the longitudinal shift, anharmonicity and the rest of the zone, so they can't show that a crystal is stable. Against 15 or more crystals' measurements, r²SCAN's and HSE06's highest frequency was typically 2 or 3% off, more if soft. Our DFT code gives the force constants, or VASP the forces on displaced atoms, from which our own scripts take them. The scripts impose the crystal's symmetry and the acoustic sum rule, and find the modes."}, "notes": ["VASP calculated the vibrations at Γ from displacements in vdW-DF3-opt2, for the relaxed crystal."], "values": {"lowest_optical_vibration_at_Γ_in_cm⁻¹": 87, "highest_vibration_at_Γ_without_the_longitudinal_shift_in_cm⁻¹": 649}, "structure": {"cell": {"a": 3.803}, "sites": [["Cu", "3c", 0, 0.5, 0.5], ["N", "1b", 0.5, 0.5, 0.5]], "relaxed_in": "vdW-DF3-opt2", "starting_structure": "a measured one from the Crystallography Open Database"}, "notes_on_the_results": {"notes": ["Optical vibrations at Γ in cm⁻¹, each with the element that has the largest share of its kinetic energy: 87 (×3, 100% Cu), 149 (×3, 88% Cu), 649 (×3, 81% N). In a polar crystal these are the transverse frequencies.", "Each element's frequency in cm⁻¹, if one of its atoms moved in every primitive cell, all in step, with the other atoms held, as a root mean square over sites and directions: Cu 187 and N 588. That leaves out the forces between an atom and its own copies, the nearest 3.8 Å away, so an atom that moved alone could be far faster. The root mean square of all the frequencies at Γ, with the three acoustic ones as zero, is 336 cm⁻¹."]}, "run_times": {"this_calculation": ["VASP, vdW-DF3-opt2 forces in one displaced cell for Γ phonons, 3 runs (4 atoms, 686 k-points): 35 to 52 s each on 16 vCPUs, summing to 2.0 min."]}}